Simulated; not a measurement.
{"step": "SiH2Cl2* → SiHCl2* + H*", "covered_by": "PF3*, 3 in the cell, or 2.6 a nm²", "face": "NiSi(111)", "about": "Part of a network of reactions for the thermal atomic layer deposition of NiSi on itself. The slab was cut from the crystal at rev-vdW-DF2's lattice (a = 5.156, b = 3.364, c = 5.600 Å), and is 8.2 Å thick, with its lowest 57% of atoms held and Ni and Si outermost. In rev-vdW-DF2 it had the lowest surface energy, by only 1 to 3%, of 39 endings of 9 low-index faces that aren't polar, each in its smallest cell, at chemical potentials midway between those of the film's equilibria with its two neighbouring solids. In rev-vdW-DF2's tests of this slab with Cl, CO and an adatom, a finer k-mesh than the energies' moved an energy of adsorption by up to 0.01 eV (0.8%), a wider cell (where the site was the same) by 0.009 eV (0.7%), and more held layers by 0.03 eV (2.3%), where the percentages are of those energies' mean size.", "method": "Plane-wave PAW DFT in our DFT code. rev-vdW-DF2 made the structures and vibrations, from starts that learned potentials proposed, and r²SCAN+rVV10, optB88-vdW and RPBE are single points on those structures. optB88-vdW is close kin to rev-vdW-DF2, so their agreement shows little. RPBE has no dispersion, so it binds large fragments too weakly, to the slab and to each other. A star marks what is adsorbed. Energies are electronic, with no zero-point energy unless they say so. PET-MAD ran with D3 dispersion. The slab is Ni42Si48, with its lowest 51 atoms held, in a cell of 1.16 nm² by 25 Å, with a dipole correction. Its k-mesh is 2×2 shifted for structures and 3×3 shifted for energies, which are extrapolated from a Gaussian smearing of 0.2 eV. Each energy had a search for lower electronic states. rev-vdW-DF2's also tested for a magnet, and the other methods have spin only where it found one. In a bond or a structure the slab's atoms are marked (s) and the layer's (l), and z is from the slab's highest atom under the layer alone. Atoms count as bonded within 1.22 times the sum of their covalent radii plus 0.1 Å, and hollows of different stacking aren't told apart. Wavenumbers are with the slab held still, so by the reduced mass the stretch of a bond to one of its atoms is too low, by up to about half where that atom is much the lighter. The layer is held still too, so the stretch of a heavy atom's bond to one of its light atoms can be several times too low. The layer's copies are spectators, and whatever the equation names is added to them. Every structure has that same count, which stay whole on the slab but are arranged anew, and its energy is taken against the layer alone, as its own search arranged it, which needn't be the lowest way. What is added can squeeze the spectators into the rest of a small cell, which can cost more than on a wide face at this coverage. Only a metal atom that is added, bare or in a complex, may bond to spectators, and not if one of its ligands is their like. Any other bond to one counts as another species, and so as another step. Whether such a layer would form, or last at a process's temperature, isn't tested here. Each reactant and product is at its lowest found, in a cell of its own with the whole layer. But SiH2Cl2* was sought by landing the free molecule, so a lower form may lie behind a barrier. A path may pass through such a form, and the values still count from the given one.", "the_layer_alone_in_rev-vdW-DF2": {"copies_by_their_bonds": {"P to 1 Ni": 3}}, "search": "The learned potential PET-MAD began 18 scans and 40 guesses with the bonds half made, tried tops in 64 further arrangements of the spectators, and refined the lowest. DFT tried 3 of its lowest paths, and a lower one may exist. Moves between sites, of the spectators too, are taken to be faster than the step.", "known_errors": ["Against 15 barriers of small molecules on Ru, Rh, Ir and NiAl, derived from measurements (three are those of functionals that match molecular beams, one of them RPBE), the mean absolute error was 0.41 eV (46% of the mean size) in rev-vdW-DF2, 0.50 (55%) in r²SCAN+rVV10, 0.35 (39%) in optB88-vdW and 0.16 (18%) in RPBE. On average rev-vdW-DF2 put the 7 from the gas 0.56 eV (77%) too low, the 5 splittings on the surface 0.29 eV (31%) too low and the 3 recombinations 0.28 eV (22%) too high. In rev-vdW-DF2, 29 differences between them of over 0.2 eV (0.87 on average) were 58% off, and 86% had the right sign. So rev-vdW-DF2 missed our pass mark (0.2 eV and 25%, with differences under 50% off and 85% right in sign). RPBE met it. Trends between faces are barely tested. No measured case had a halogen, a precursor or a large ligand, or was on Mo or a silicide.", "That check is of clean faces. Among spectators only two values were checked, water's binding among O on Ru and CO's barrier to burning among O on Rh (with 0.44 of a layer, against the measured 0.5), and the mean absolute error was 0.18 eV (20% of the mean size) in rev-vdW-DF2, 0.33 (37%) in r²SCAN+rVV10, 0.18 (21%) in optB88-vdW and 0.27 (30%) in RPBE. These are too few for a pass.", "A lower arrangement may exist. A fragment that is no step's reactant has seldom had such a start.", "Of 161 random states and tops on covered faces, a search twice as long from another seed found one lower by over 0.1 eV for 29 (18%), by 1.12 eV at most, and only a higher one for 25. It found one for 1 of the 2 that had none.", "In 14 random cases with no spin in the narrower cells, VASP's r²SCAN+rVV10 gave the saddles' heights over their two ends within 0.008 eV of this program's on average (1.0% of their mean size), and 0.04 eV at worst."], "outcome": "The top is a saddle that was converged on DFT's forces, with a negative curvature along its mode. DFT relaxations from its two sides gave the structures before and after it. Those could stop at 0.05 eV/Å, so either may be a shelf and no true minimum.", "top_above_the_reactants_eV": {"covered": {"r²SCAN+rVV10": 0.62, "optB88-vdW": 0.77, "RPBE": 1.12}, "clean": {"rev-vdW-DF2": 0.18, "r²SCAN+rVV10": 0.16, "optB88-vdW": 0.27, "RPBE": 0.28}}, "top_above_the_free_molecule_eV": {"covered": {"r²SCAN+rVV10": 0.19, "optB88-vdW": 0.28, "RPBE": 1.61, "signs": "agree"}, "clean": {"rev-vdW-DF2": -0.22, "r²SCAN+rVV10": -0.26, "optB88-vdW": -0.22, "RPBE": 0.48}}, "top_above_the_products_eV": {"covered": {"r²SCAN+rVV10": 2.17, "optB88-vdW": 2.05, "RPBE": 2.1}, "clean": {"rev-vdW-DF2": 1.45, "r²SCAN+rVV10": 1.63, "optB88-vdW": 1.51, "RPBE": 1.48}}, "reaction_energy_eV": {"covered": {"rev-vdW-DF2": -1.31, "r²SCAN+rVV10": -1.55, "optB88-vdW": -1.28, "RPBE": -0.99, "range": "0.56 eV, 44% of their mean size (0.27 eV without RPBE)", "signs": "agree"}, "clean": {"rev-vdW-DF2": -1.27, "r²SCAN+rVV10": -1.47, "optB88-vdW": -1.24, "RPBE": -1.21}}, "rise_of_the_top_from_the_clean_face_eV": {"r²SCAN+rVV10": 0.45, "optB88-vdW": 0.5, "RPBE": 1.13, "signs": "agree"}, "rates": {"about": "By transition-state theory, at kT/h over the highest in free energy of the top and the two sides, with no tunnelling, diffusion or count of equivalent paths. Where two fragments meet, a constant is per site, and is to be multiplied by both coverages. The adsorbate's atoms vibrate harmonically on a rigid slab, with imaginary modes and those under 50 cm⁻¹ raised to that, which understates the entropy of what is loosely bound. They leave out the layer's own vibrations and the entropy of its arrangements.", "°C": [200, 300, 400], "forward": {"rev-vdW-DF2_zero_point_change_to_the_top_eV": -0.03, "rev-vdW-DF2_prefactor_over_the_top_at_300_°C_per_s": "1.2e+12", "log10_rate_constant_per_s": {"rev-vdW-DF2": [5.3, 6.5, 7.4], "r²SCAN+rVV10": [5.9, 7.0, 7.7], "optB88-vdW": [4.2, 5.6, 6.6], "RPBE": [0.5, 2.6, 4.0], "range": [5.4, 4.4, 3.7], "range_without_RPBE": [1.7, 1.4, 1.1]}}, "backward": {"rev-vdW-DF2_zero_point_change_to_the_top_eV": -0.02, "rev-vdW-DF2_prefactor_over_the_top_at_300_°C_per_s": "1.5e+13", "log10_rate_constant_per_s": {"rev-vdW-DF2": [-7.7, -4.0, -1.5], "r²SCAN+rVV10": [-9.7, -5.7, -2.9], "optB88-vdW": [-8.5, -4.7, -2.0], "RPBE": [-9.0, -5.1, -2.4], "range": [2.0, 1.7, 1.4], "range_without_RPBE": [2.0, 1.7, 1.4]}}, "from_the_gas": {"about": "Of an ideal gas that is trapped at every collision, and then either leaves or takes this step, on 15 sites a nm². It assumes a free way to where the path begins, which may be a ready hole in the layer, so the real chance may be orders of magnitude lower.", "collisions_per_site_and_s_at_10_Pa": [8000.0, 7300.0, 6700.0], "log10_chance_per_collision_if_the_way_in_is_free": {"rev-vdW-DF2": [-7.6, -6.9, -6.3], "r²SCAN+rVV10": [-6.3, -5.8, -5.4], "optB88-vdW": [-7.3, -6.6, -6.1], "RPBE": [-21.5, -18.3, -16.1], "range": [15.2, 12.5, 10.7], "range_without_RPBE": [1.3, 1.1, 0.9]}}}, "in_rev-vdW-DF2": {"apart": {"SiH2Cl2*": "it lies clear of the slab", "SiHCl2*": "Si to 1 Si", "H*": "H to 1 Si"}, "along_the_path": {"before": {"eV_against_the_top_on_the_structures_mesh": -0.25, "parting_Si2–H3_Å": 1.48, "bonded": "it lies clear of the slab"}, "top": {"eV_against_the_top_on_the_structures_mesh": 0.0, "parting_Si2–H3_Å": 1.6, "bonded": "Si to 1 Ni; H to 1 Ni"}, "after": {"parting_Si2–H3_Å": 2.27, "bonded": "Si to 1 Ni and 1 Si; H to 1 Ni and 1 Si; Cl to 1 Si"}}, "at_the_top": {"bonds_to_the_slab_Å": {"Si2–Ni(s)": [2.62], "H3–Ni(s)": [1.59]}, "own_bonds_Å": {"Cl1–Si2": 2.06, "Si2–H3": 1.6, "Si2–H4": 1.48, "Si2–Cl5": 2.09}, "bader_charge_e": 0.02, "bader_charges_e": {"Cl1": -0.73, "Si2": 2.56, "H3": -0.52, "H4": -0.59, "Cl5": -0.7}, "work_function_eV": {"the_layer_alone": 5.04, "with_it": 4.92}, "wavenumbers_cm-1": "129i 30 48 68 109 114 184 389 461 527 703 757 1245 1626 2197", "to_the_nearest_spectators_Å": ["Si2–F(l) 3.03", "Cl5–F(l) 3.85", "Cl5–P(l) 4.44"], "structure_Å": "Cl1 0.00 0.00 2.67; Si2 -1.99 -0.50 2.50; H3 -2.69 -1.42 1.39; H4 -2.33 -1.30 3.70; Cl5 -3.15 1.24 2.69; Ni(s) -2.22 -0.99 -0.06; F(l) -1.48 -3.48 2.38; F(l) -0.53 4.05 2.95; P(l) -7.46 2.09 2.08"}}, "notes": ["The two faces' tops are bound in unlike ways, so their difference includes a change of path.", "In RPBE the reactant lies above the free molecule at this structure, so barriers and rates from that state mean little there."], "run_times": ["a search for a fragment's layers with the learned potential PET-MAD (126 atoms): 3,081 s on 16 vCPUs (AMD EPYC).", "anneals by molecular dynamics, and relaxations with a learned potential, and not DFT (102 atoms): 28 s on one shared H100.", "relaxations with a learned potential, and not DFT (102 atoms): 2 s on one shared H100.", "rev-vdW-DF2 relaxation of a slab in our DFT code, 5 runs (102 atoms): 90 to 307 s each on 16 vCPUs (AMD EPYC, Intel Xeon).", "rev-vdW-DF2 single point on a slab in our DFT code, with a search for lower electronic states, 3 runs (102 to 107 atoms): 101 to 603 s each on 16 vCPUs (AMD EPYC, Intel Xeon).", "a search for a fragment's poses with the learned potential PET-MAD (95 atoms): 630 s on 16 vCPUs (AMD EPYC).", "a search for a step's saddles with the learned potential PET-MAD, 2 runs (95 to 107 atoms): 1,619 to 3,633 s each on 16 vCPUs (AMD EPYC).", "a search for a fragment's poses among spectators with the learned potential PET-MAD (107 atoms): 720 s on 16 vCPUs (Intel Xeon).", "rev-vdW-DF2 search for a saddle and its ends in our DFT code, with the learned potential PET-MAD choosing the steps (107 atoms): 3,863 s on 16 vCPUs (Intel Xeon).", "r²SCAN+rVV10 single point on a slab in our DFT code, with a search for lower electronic states, 2 runs (102 to 107 atoms): 183 to 225 s each on 16 vCPUs (AMD EPYC).", "optB88-vdW single point on a slab in our DFT code, with a search for lower electronic states, 2 runs (102 to 107 atoms): 63 to 73 s each on 16 vCPUs (AMD EPYC).", "RPBE single point on a slab in our DFT code, with a search for lower electronic states, 2 runs (102 to 107 atoms): 50 to 51 s each on 16 vCPUs (AMD EPYC, Intel Xeon).", "rev-vdW-DF2 force constants of an adsorbate by finite differences in our DFT code (107 atoms): 1,279 s on 16 vCPUs (Intel Xeon)."]}